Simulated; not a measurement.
{"formula": "LaEuPd2", "space_group": "Amm2", "property": "relaxed structure and formation energy", "method": {"name": "r²SCAN", "program": "dft", "known_error": "On alloys and other crystals with few anions or none in our tests, it missed measured formation enthalpies by 0.05 eV per atom and volumes by 1.5% on average. Its competing phases and elements may have used any of our builds. Put on one zero, their energies agreed within 0.13 meV per atom in nine of ten, but about one magnetic run in fifty ended in another state."}, "notes": ["A learned potential took the relaxation's first steps, and DFT finished it. No distortion of lower symmetry was looked for, except any that an order of spins or orbitals brings, so the crystal may be unstable against one.", "The hull is built from a list of measured and predicted phases of these elements, in the same method. Most of those were relaxed by a learned potential and then loosely by DFT, which in a few left the potential's cell as it was.", "In our tests the cohesive energies of 22 transition metals missed by 0.4 eV per atom on average, and a compound carries its elements' errors in proportion.", "The states at the Fermi level are averaged over about 0.1 eV.", "A label such as Pd1 counts that element's sites, in the structure's order.", "r²SCAN puts Eu's filled 4f levels too high, which narrows the gap of a compound of divalent Eu or closes it, and its volume can be 5% too small.", "r²SCAN can choose the wrong magnetic order in a metal."], "caution": "Some of these results are doubtful; see the notes after them.", "values": {"formation_energy_eV_per_atom": -0.784, "energy_above_hull_meV_per_atom": 0, "cohesive_energy_eV_per_atom": 4.36, "band_gap_eV": 0.0, "states_at_fermi_level_per_eV_per_atom": 0.75, "unenhanced_sommerfeld_coefficient_mJ_per_K2_per_mol_of_atoms": 1.77, "density_g_per_cm3": 8.29, "volume_Å3_per_atom": 25.22, "magnetic_order": "ferromagnetic", "kind_of_order_is_decided_in_this_method": false, "net_moment_μB_per_formula_unit": 7.2, "dimensions_of_bonding": 3, "is_polar": true, "nearest_neighbours_Å": {"Pd–Pd": 2.92, "Eu–Pd": 3.08, "La–Pd": 3.08}, "neighbours": {"La": "7 Pd (4 at 3.08, 1 at 3.13 and 2 at 3.15 Å), 6 Eu (2 at 3.79 and 4 at 3.94 Å) and 2 La at 4.01 Å", "Eu": "7 Pd (4 at 3.08, 1 at 3.10 and 2 at 3.17 Å) and 6 La (2 at 3.79 and 4 at 3.94 Å)", "Pd1": "2 Pd at 2.92 Å, 4 Eu at 3.08 Å and 3 La (1 at 3.13 and 2 at 3.15 Å)", "Pd2": "2 Pd at 2.92 Å, 4 La at 3.08 Å and 3 Eu (1 at 3.10 and 2 at 3.17 Å)"}, "lowest_mixture_of_other_formulas": [{"formula": "LaEu3Pd4", "space_group": "Pm", "share_of_atoms": 0.667, "formation_energy_eV_per_atom": -0.747, "structure_is_by_analogy": true}, {"formula": "LaPd", "space_group": "Cmcm", "share_of_atoms": 0.333, "formation_energy_eV_per_atom": -0.844, "structure_is_from": "the Materials Project"}], "energy_above_that_mixture_meV_per_atom": -4}, "structure": {"cell": {"a": 4.521, "b": 4.012, "c": 11.122}, "sites": [["La", "2a", 0, 0, 0], ["Eu", "2b", 0.5, 0, 0.2734], ["Pd", "2a", 0, 0, 0.7187], ["Pd", "2b", 0.5, 0, 0.5524]], "relaxed_in": "r²SCAN", "before_relaxation": {"source": "a calculated one from the Open Quantum Materials Database", "space_group": "Amm2", "cell": {"a": 4.591, "b": 3.909, "c": 10.949}, "sites": [["La", "2a", 0, 0, 0], ["Eu", "2b", 0.5, 0, 0.2718], ["Pd", "2a", 0, 0, 0.7222], ["Pd", "2b", 0.5, 0, 0.5509]]}}, "notes_on_the_results": {"notes": ["The formation energy is relative to double hcp La, distorted bcc Eu (antiferromagnetic in r²SCAN) and fcc Pd (ferromagnetic in r²SCAN, unlike the real metal; the moments lower that metal by about 10 meV per Pd atom).", "Another structure of this formula, one built by analogy with a form of LaThPd₂, in space group P2_1/m, lies 4 meV per atom below the crystal, which counts as a tie, and has nearly the same volume.", "The relaxed crystal is itself among the listed phases, one from OQMD.", "The magnetic order is undecided, since the lowest states are too close to rank with confidence."]}, "run_times": {"relaxation_and_ground_state": ["The learned potential PET-OMat, first guess at the structure, which DFT may not use (4 atoms): 8 s on 4 vCPUs (AMD EPYC).", "r²SCAN single point, 8 runs (spin-polarised): from 13 s (4 atoms, 100 k-points) to 57 s (8 atoms, 320 k-points, light settings) on 4 vCPUs (Intel Xeon), summing to 4.2 min.", "r²SCAN single point, 3 runs (8 atoms, spin-polarised): from 21 s (270 k-points, light settings) to 95 s (1,056 k-points) on 16 vCPUs (Intel Xeon), summing to 2.5 min.", "r²SCAN relaxation, 2 runs (4 atoms, spin-polarised, 5 steps): 26 s (420 k-points) and 65 s (2,112 k-points) on 16 vCPUs (Intel Xeon).", "r²SCAN single point with band energies (4 atoms, 2,112 k-points, bands at 358 k-points, spin-polarised): 72 s on 16 vCPUs (Intel Xeon).", "Together these used 1.7 vCPU-hours."]}}